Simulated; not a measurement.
{"material": "amorphous Sn₇₂Si₂₈ oxide", "nominal_atomic_percent": {"O": 66.67, "Si": 9.33, "Sn": 24.0}, "how_its_cells_were_made": "The learned potential PET-MAD-S 1.6 cooled 6 melts of about 100 atoms (starting temperature 3400 to 4000 K) at 76 to 87 K/ps, with its pressure corrected to DFT's, to 45% of their starting temperature, and then to 300 K in a few ps. VASP, in r²SCAN+rVV10 without spin, then relaxed each glass's atoms and volume at 0 K. Springs kept the hot anions from pairing. So fast a quench leaves more disorder than a real glass has, and the composition may really crystallise or unmix.", "cell": "Number 3 of 6. One cell's values scatter about the glass's.", "atoms_in_the_cell": {"O": 66, "Si": 9, "Sn": 24}, "structure": {"method": "A learned potential's quench, last relaxed in r²SCAN+rVV10 by our DFT code.", "cubic_cell_side_angstrom": 10.808, "positions_angstrom": {"O": [[9.68, 7.26, 9.19], [8.21, 7.33, 0.4], [2.97, 1.13, 0.68], [3.11, 6.44, 1.36], [10.28, 5.74, 1.7], [2.71, 8.23, 7.77], [2.67, 1.13, 3.35], [7.87, 4.63, 0.98], [0.06, 1.92, 3.53], [0.1, 9.34, 7.43], [5.49, 5.56, 0.11], [3.61, 3.68, 4.3], [10.39, 4.37, 9.8], [5.52, 8.23, 2.03], [1.72, 6.34, 9.31], [8.16, 2.49, 9.65], [3.26, 6.65, 3.85], [7.66, 5.26, 9.2], [0.97, 8.65, 10.55], [5.85, 10.37, 0.13], [7.23, 1.94, 6.99], [0.69, 4.35, 4.57], [4.88, 8.13, 5.79], [8.03, 9.91, 7.91], [0.83, 3.51, 7.33], [5.15, 3.48, 9.11], [9.18, 10.03, 10.48], [10.62, 6.75, 6.71], [2.16, 10.69, 8.52], [5.75, 2.12, 0.18], [8.07, 6.67, 2.85], [10.34, 6.93, 4.11], [9.06, 4.09, 3.86], [3.62, 10.25, 6.36], [7.95, 5.86, 5.34], [5.03, 0.81, 4.97], [5.6, 0.71, 2.45], [1.73, 3.7, 2.16], [3.58, 3.39, 7.19], [4.33, 5.88, 8.32], [3.94, 9.6, 3.95], [5.89, 4.61, 6.73], [10.11, 1.6, 6.23], [0.25, 0.02, 1.2], [6.49, 9.94, 5.79], [1.77, 8.59, 5.16], [4.69, 9.92, 8.65], [6.38, 2.95, 4.08], [1.97, 1.5, 5.93], [8.71, 8.89, 5.42], [2.08, 2.45, 9.33], [8.55, 0.8, 4.25], [3.9, 8.35, 10.58], [10.31, 1.4, 8.88], [5.64, 5.5, 2.88], [2.93, 4.48, 10.45], [0.16, 10.44, 4.65], [6.33, 8.14, 9.76], [4.29, 3.35, 1.78], [10.22, 8.39, 1.97], [10.53, 2.53, 1.02], [9.03, 4.3, 7.02], [1.93, 9.18, 2.2], [7.88, 1.11, 1.25], [7.32, 7.61, 7.36], [2.34, 5.59, 6.38]], "Si": [[10.08, 1.05, 4.68], [6.33, 0.81, 1.03], [7.65, 9.03, 6.61], [9.67, 7.02, 2.61], [0.62, 9.21, 1.19], [3.29, 9.76, 7.9], [4.89, 9.75, 5.33], [5.18, 9.22, 10.04], [4.68, 4.38, 7.79]], "Sn": [[0.73, 7.98, 8.69], [3.14, 7.22, 5.85], [1.42, 1.56, 1.81], [10.0, 5.31, 5.49], [1.39, 4.36, 9.1], [8.95, 2.42, 7.76], [2.22, 3.67, 5.77], [6.94, 1.31, 5.2], [6.74, 3.82, 10.35], [1.19, 1.42, 7.81], [7.21, 4.8, 3.8], [4.53, 2.07, 3.37], [9.23, 5.72, 10.55], [8.22, 8.68, 9.5], [3.7, 6.36, 10.17], [3.44, 4.94, 2.67], [3.6, 8.15, 2.43], [7.45, 5.66, 7.27], [10.61, 8.48, 5.63], [10.61, 3.85, 2.64], [3.77, 2.66, 10.58], [6.56, 6.69, 1.39], [9.41, 1.13, 10.8], [2.21, 10.58, 4.74]]}}, "density": {"method": "The volume that VASP's r²SCAN+rVV10 gave after the learned potential's quench.", "known_error": "It was 4% from the measured density (root mean square) in 45 oxide glasses and dense films.", "g_per_cm3": 5.47}, "thermal_conductivity": {"method": "Calculated by the harmonic theory of Allen and Feldman, in r²SCAN+rVV10 without spin, by our plane-wave PAW DFT code. That relaxed the cell's atoms again at its volume, to 0.003 eV/Å, and found its force constants by perturbation theory, at 500 eV and Γ. They were interpolated to 4×4×4 wavevectors, with the long-ranged forces of the Born charges. A mode's diffusivity sums its couplings to the others by the heat flux, and we gave that sum's delta function a Gaussian's standard deviation of 1.2 meV, which is four spacings of the lower half of the modes. The modes have Bose–Einstein statistics, and the structure is frozen at every temperature. Anharmonicity, the long free paths of sound waves, any electrons' heat and a film's interfaces are left out.", "known_error": "It usually reads low, and it failed its check on films. For about 55 bulk oxide glasses at room temperature, it gave a median 0.8 of the measured value, and 0.65 to 1.1 for eight in ten. About a quarter of those were measured as diffusivities, which we multiplied by our own heat capacities. For 19 oxide and nitride films the median was 0.8 too, but that range was 0.5 to 1.6, and it predicted the changes between one laboratory's films no better than assuming none. In–Zn and In–Ga–Zn oxides read 0.45 to 0.75, and no oxide of Hf or Zr could be checked. Other temperatures are nearly unchecked, and the cold values can be much lower still, as Si₃N₄'s was at 100 K.", "at_300_k_w_per_m_k": 0.657, "along_x_y_and_z_at_300_k_w_per_m_k": [0.708, 0.63, 0.634], "by_temperature_w_per_m_k": {"100 K": 0.359, "150 K": 0.479, "200 K": 0.56, "250 K": 0.617, "300 K": 0.657, "400 K": 0.708, "500 K": 0.737, "600 K": 0.754}}, "dielectric_response": {"method": "Perturbation theory in r²SCAN+rVV10 by our DFT code, on a shifted 2×2×2 mesh, with the ions' part from the harmonic modes at Γ. One soft mode can dominate that part in a cell.", "known_error": "These weren't themselves checked against measurements. In 356 oxide cells both constants were a median 2% above those of a method in VASP, whose static constant erred by about 25% against measured oxides. That one was 1.6 to 1.8 times too high for five of nine films with much La or Zr, and only 0.4 to 0.6 of the four highest measured constants, those of Nb₂O₅, SrTa₂O₆, LaLuO₃ and a bismuth borate.", "electronic_dielectric_constant": 3.66, "static_dielectric_constant": 11.5, "mean_born_charges_e": {"O": -1.94, "Si": 3.51, "Sn": 4.03}}, "run_times": ["r²SCAN+rVV10 relaxation, perturbation theory with a field and Allen–Feldman sums in our DFT code (99 atoms): 497 s on 16 vCPUs (AMD EPYC)."]}